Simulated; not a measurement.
{"formula": "AgAlO2", "space_group": "R-3m", "property": "effective masses", "method": {"name": "r²SCAN without spin–orbit coupling or phonons, as the bare bands' conductivity masses, averaged over each edge's carriers at 300 K", "program": "The DFT code and BoltzTraP2 26.3.1", "known_error": "In our tests against HSE06 with spin–orbit coupling, r²SCAN's mean masses were 8% off for the electrons of 12 semiconductors and 13% off for the holes of nine, which were mostly too light."}, "notes": ["A carrier's mass is the harmonic mean over directions.", "The distance to the next band is the least at one k-point, among the states within 0.1 eV of the edge.", "Coordinates of k are in the reciprocal axes of the conventional cell.", "The remaining notes are on the crystal's structure and ground state.", "r²SCAN puts Cu's and Ag's filled d levels too high, so such a compound's gap is typically 0.8 to 1.5 eV too narrow, and can close."], "values": {"electron_mass_mₑ": 0.54, "electron_masses_by_direction_mₑ": {"in the ab plane": 1.1, "along c": 0.27}, "electron_density_of_states_mass_mₑ": 0.65, "effective_density_of_conduction_states_at_300_K_per_cm3": 1.3e+19, "conduction_bottom_at": "Γ", "distance_to_the_next_conduction_band_eV": 4.85, "hole_mass_mₑ": 1.4, "hole_masses_by_direction_mₑ": {"in the ab plane": 1.3, "along c": 1.5}, "hole_density_of_states_mass_mₑ": 9.5, "effective_density_of_valence_states_at_300_K_per_cm3": 7.4e+20, "valence_top_at": "near k = (0.09, 0.45, 1)", "distance_to_the_next_valence_band_eV": 1.35}, "structure": {"cell": {"a": 2.88, "c": 18.39}, "sites": [["Ag", "3a", 0, 0, 0], ["Al", "3b", 0, 0, 0.5], ["O", "6c", 0, 0, 0.1148]], "relaxed_in": "r²SCAN", "starting_structure": "a calculated one from the Materials Cloud three-dimensional crystals database, as copied in the data set Massive Atomic Diversity"}, "ground_state": {"method": "r²SCAN", "program": "dft", "energy_above_hull_meV_per_atom": 0, "magnetic_order": "none"}, "run_times": {"this_property": ["r²SCAN single point with band energies, 6 runs (4 atoms, 256 k-points): from 1 s (bands at 1 k-point) to 3 s (bands at 320 k-points) on 4 vCPUs (AMD EPYC), summing to 13 s.", "BoltzTraP2, band interpolation and Boltzmann transport (4 atoms, 2 bands, 661 irreducible k-points): 24 s on 4 vCPUs (AMD EPYC).", "Together these used 2.5 vCPU-minutes."]}}